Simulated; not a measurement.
{"material": "CoSi₂ on c-BN(110)", "family": "contacts to nitride semiconductors", "design": {"semiconductor": "c-BN", "face": "(110)", "contact": "CoSi2"}, "name": "CoSi₂ on c-BN(110)", "semiconductor": "c-BN", "semiconductor_face": "(110)", "contact": "CoSi2", "contact_structure": "fluorite type", "contact_space_group": "Fm-3m", "spin": "none, so any magnetic order is left out", "terminating_element": null, "segregated_element": null, "method": "Periodic cells of alternating semiconductor and contact, each with two interfaces and its own orientation of the contact, which takes the strain. The learned potential PET-MAD chose each cell's endings and arrangement. Our DFT code then relaxed all but the semiconductor's middle in r²SCAN (PAW, 480 eV). A barrier joins r²SCAN's Fermi level to the bulk's HSE06 band edges through the electrostatic potential in that middle, with spin–orbit coupling in the valence edge. It and the interface energy are means of the cell's two interfaces. The interface energy is against the bulk semiconductor and the strained contact, whose strain energy is the learned potential's, at the chemical potentials given, which are in the middle of any range that is left free, and against the pure element for any added atoms. That with no reservoir has each cell at the potentials that favour it least, of those that the two crystals allow. A relaxation has settled once its forces are under 0.12 eV/Å and the next step promises under 0.03 eV, or once they are under 0.35 eV/Å and two steps have gained under 0.03 eV.", "check_against_measurements": {"summary": "This method failed its comparison with measurements on such contacts. Against published electron barriers of 13 contacts on GaN and AlN, it was 1.16 eV off (root mean square), though studies of n-type and p-type layers differ by more than that among themselves. Within one study, the difference between two contacts was 1.00 eV off, which is worse than the 0.42 eV of predicting none. AlGaN₂, BN, most compounds and interface energies are unchecked. That comparison came before the search was made to favour stoichiometric faces, and a rerun of most of its cases was still worse than predicting none. The calculated gaps of GaN and AlN are 3.15 and 5.61 eV, against a measured 3.43 (Liu et al., MRS Proceedings) and 6.02 (Physical Review B 82, 075208, 2010). So these values are this method's, and aren't known to be a real contact's.", "properties": {}}, "notes": ["every interface is clean and at 0 K; the search lets the outer 3 to 4 Å of each crystal mix, which for a reactive metal can take up most or all of the contact, as that may be only 11 Å thick", "the search is short and can miss the lowest arrangement, and the barriers have no image lowering or band bending", "the k-mesh is shifted to leave out the zone's centre, so states at a band's very edge aren't sampled; a negative barrier means that the Fermi level lies in the band, and its size is rough", "VASP supplied the band edges' small steps from the k-mesh to the true extrema, and the spin–orbit shift", "in choosing the cells, any more or less N than a stoichiometric face has was priced at whichever end of the semiconductor's range of chemical potentials favours it least"], "caution": "Some of these results are doubtful; see the notes after them.", "electron_barrier_eV": 2.74, "hole_barrier_eV": 3.04, "hse06_band_gap_eV": 5.78, "interface_energy_J_per_m2": 4.32, "interface_energy_with_no_reservoir_J_per_m2": 4.73, "values_are": "means over the cells", "cells_without_a_result": 0, "barrier_standard_error_eV": 0.29, "barrier_standard_error_is": "from these cells' scatter", "chemical_potentials_against_the_elements_eV": {"B": -1.32, "N": -1.32, "Co": -0.62, "Si": -0.31}, "cells": [{"contact_face": "(100)", "contact_strains_percent": [2.0, -3.9], "area_angstrom2": 55.4, "formula": "B78Co28N78Si40", "electron_barrier_eV": 2.93, "hole_barrier_eV": 2.85, "interface_energy_J_per_m2": 4.26, "k_mesh": [6, 4, 1], "largest_force_eV_per_angstrom": 0.549, "relaxation_settled": false, "thickest_mixed_layer_angstrom": 0.0, "contact_atoms": 68, "contact_atoms_over_3.6_angstrom_from_the_semiconductors": 40, "structure_from_the_learned_potential": {"lattice_angstrom": [[5.11, 0.0, 0.0], [0.0, 10.84, 0.0], [0.005, -1.842, 32.154]], "species": ["Co", "Co", "Co", "Co", "Si", "Si", "Si", "Si", "Si", "Si", "Si", "Si", "Co", "Co", "Co", "Co", "Co", "Co", "N", "N", "N", "N", "N", "N", "B", "B", "B", "B", "B", "B", "B", "N", "N", "B", "B", "B", "N", "N", "B", "N", "B", "N", "N", "N", "N", "N", "N", "B", "B", "N", "B", "B", "B", "B", "N", "N", "N", "N", "N", "N", "B", "B", "B", "B", "B", "B", "N", "N", "N", "N", "N", "N", "B", "B", "B", "B", "B", "B", "N", "N", "N", "N", "N", "N", "B", "B", "B", "B", "B", "B", "N", "N", "N", "N", "N", "N", "B", "B", "B", "B", "B", "B", "N", "N", "N", "N", "N", "N", "B", "B", "B", "B", "B", "B", "N", "N", "N", "N", "N", "N", "B", "B", "B", "B", "B", "B", "B", "N", "B", "N", "N", "B", "N", "B", "B", "B", "N", "N", "N", "B", "N", "B", "N", "B", "B", "N", "N", "B", "B", "N", "B", "B", "N", "B", "N", "N", "N", "B", "B", "B", "N", "N", "B", "B", "B", "B", "N", "B", "B", "N", "N", "N", "N", "N", "Co", "Co", "Co", "Co", "Co", "Co", "Si", "Si", "Si", "Si", "Si", "Si", "Si", "Si", "Co", "Co", "Co", "Co", "Si", "Si", "Si", "Si", "Si", "Si", "Si", "Si", "Co", "Co", "Co", "Co", "Si", "Si", "Si", "Si", "Si", "Si", "Si", "Si", "Co", "Co", "Co", "Co", "Si", "Si", "Si", "Si", "Si", "Si", "Si", "Si"], "cartesian_positions_angstrom": [[-0.0, 3.666, -11.51], [2.553, 0.992, -11.449], [2.556, 6.416, -11.385], [0.001, 9.178, -11.318], [1.251, 4.948, -10.152], [3.858, 4.948, -10.15], [3.828, 2.369, -10.144], [1.28, 2.368, -10.143], [3.839, 7.757, -10.04], [1.272, 7.759, -10.04], [3.808, 10.649, -10.012], [1.304, 10.649, -10.008], [2.552, 6.283, -8.826], [-0.001, 6.294, -8.822], [-0.001, 9.253, -8.771], [2.553, 3.648, -8.822], [2.554, 9.152, -8.752], [-0.001, 1.235, -8.662], [2.556, 2.644, -7.048], [5.111, 2.586, -7.024], [0.002, 9.909, -6.955], [2.558, 6.285, -6.929], [2.556, 9.893, -6.939], [0.006, 6.28, -6.917], [1.285, 9.136, -6.898], [3.829, 9.139, -6.9], [1.279, 1.898, -6.871], [3.833, 1.898, -6.86], [1.282, 5.547, -6.871], [3.837, 5.55, -6.861], [5.113, 3.6, -5.783], [3.836, 4.466, -5.799], [1.278, 4.474, -5.802], [2.557, 3.601, -5.771], [5.11, 0.018, -5.743], [2.555, 0.003, -5.744], [3.841, 8.113, -5.754], [1.274, 8.113, -5.748], [2.558, 7.258, -5.73], [1.285, 0.883, -5.752], [0.002, 7.249, -5.727], [3.823, 0.878, -5.744], [5.11, 2.709, -4.481], [5.105, 9.942, -4.469], [2.554, 2.713, -4.48], [2.55, 9.934, -4.457], [2.556, 6.318, -4.466], [3.835, 5.419, -4.451], [1.273, 9.037, -4.446], [-0.001, 6.32, -4.464], [3.832, 1.81, -4.449], [3.83, 9.036, -4.451], [1.28, 1.807, -4.447], [1.276, 5.42, -4.446], [3.832, 4.517, -3.194], [3.832, 8.13, -3.194], [3.832, 0.903, -3.194], [1.278, 4.517, -3.194], [1.278, 8.13, -3.194], [1.278, 0.903, -3.194], [0.0, 7.227, -3.194], [0.0, 0.0, -3.194], [0.0, 3.613, -3.194], [2.555, 7.227, -3.194], [2.555, 0.0, -3.194], [2.555, 3.613, -3.194], [0.0, 6.323, -1.916], [0.0, 9.936, -1.916], [0.0, 2.71, -1.916], [2.555, 6.323, -1.916], [2.555, 9.936, -1.916], [2.555, 2.71, -1.916], [1.278, 9.033, -1.916], [1.278, 1.807, -1.916], [1.278, 5.42, -1.916], [3.832, 9.033, -1.916], [3.832, 1.807, -1.916], [3.832, 5.42, -1.916], [1.278, 8.13, -0.639], [1.278, 0.903, -0.639], [1.278, 4.517, -0.639], [3.832, 8.13, -0.639], [3.832, 0.903, -0.639], [3.832, 4.517, -0.639], [2.555, 0.0, -0.639], [2.555, 3.613, -0.639], [2.555, 7.227, -0.639], [5.11, 0.0, -0.639], [5.11, 3.613, -0.639], [5.11, 7.227, -0.639], [2.555, 9.936, 0.639], [2.555, 2.71, 0.639], [2.555, 6.323, 0.639], [0.0, 9.936, 0.639], [0.0, 2.71, 0.639], [0.0, 6.323, 0.639], [3.832, 1.807, 0.639], [3.832, 5.42, 0.639], [3.832, 9.033, 0.639], [1.278, 1.807, 0.639], [1.278, 5.42, 0.639], [1.278, 9.033, 0.639], [3.832, 0.903, 1.916], [3.832, 4.517, 1.916], [3.832, 8.13, 1.916], [1.278, 0.903, 1.916], [1.278, 4.517, 1.916], [1.278, 8.13, 1.916], [0.0, 3.613, 1.916], [0.0, 7.227, 1.916], [0.0, 0.0, 1.916], [2.555, 3.613, 1.916], [2.555, 7.227, 1.916], [2.555, 0.0, 1.916], [0.0, 2.71, 3.194], [0.0, 6.323, 3.194], [0.0, 9.936, 3.194], [2.555, 2.71, 3.194], [2.555, 6.323, 3.194], [2.555, 9.936, 3.194], [1.278, 5.42, 3.194], [1.278, 9.033, 3.194], [1.278, 1.807, 3.194], [3.832, 5.42, 3.194], [3.832, 9.033, 3.194], [3.832, 1.807, 3.194], [2.553, -0.002, 4.455], [3.831, 0.902, 4.467], [2.562, 3.615, 4.454], [3.835, 4.523, 4.472], [1.282, 4.517, 4.466], [5.112, 3.613, 4.461], [1.275, 0.904, 4.471], [-0.0, -0.002, 4.457], [0.001, 7.218, 4.46], [2.554, 7.216, 4.467], [1.277, 8.12, 4.476], [3.831, 8.118, 4.477], [2.558, 9.922, 5.735], [3.836, 1.813, 5.719], [5.113, 2.706, 5.738], [1.276, 5.414, 5.722], [2.554, 2.71, 5.735], [1.278, 1.811, 5.725], [3.829, 5.42, 5.727], [5.109, 6.312, 5.747], [5.11, 9.926, 5.739], [1.278, 9.03, 5.723], [3.837, 9.026, 5.726], [2.549, 6.314, 5.763], [2.556, 0.022, 7.003], [-0.0, 0.024, 7.008], [3.832, 4.493, 7.019], [2.551, 3.622, 7.018], [1.269, 4.497, 7.022], [1.279, 0.891, 7.023], [3.831, 0.895, 7.02], [-0.004, 3.621, 7.024], [-0.002, 7.204, 7.048], [2.552, 7.211, 7.064], [3.828, 8.081, 7.077], [1.277, 8.084, 7.074], [1.276, 5.513, 8.144], [3.832, 9.168, 8.141], [3.826, 5.505, 8.144], [1.272, 9.171, 8.14], [2.553, 9.894, 8.19], [1.269, 1.923, 8.174], [3.838, 1.92, 8.177], [5.106, 9.905, 8.211], [5.106, 2.677, 8.22], [2.555, 2.692, 8.244], [2.553, 6.198, 8.309], [5.103, 6.245, 8.327], [2.557, 4.797, 9.922], [0.001, 1.905, 10.024], [2.556, 1.997, 10.048], [-0.0, 7.254, 10.093], [2.557, 9.876, 10.094], [0.003, 9.872, 10.104], [3.861, 3.387, 11.29], [1.252, 3.385, 11.292], [3.829, 0.504, 11.31], [1.286, 0.506, 11.311], [3.839, 5.95, 11.396], [1.274, 5.949, 11.399], [1.31, 8.533, 11.421], [3.806, 8.534, 11.426], [2.558, 1.919, 12.594], [0.004, 10.001, 12.658], [0.001, 4.579, 12.717], [2.557, 7.24, 12.774], [3.844, 8.663, 14.046], [1.274, 5.905, 14.084], [3.828, 3.212, 14.027], [1.288, 0.543, 13.983], [3.831, 0.543, 13.983], [1.275, 8.664, 14.047], [3.843, 5.905, 14.085], [1.289, 3.212, 14.027], [0.004, 1.864, 15.35], [2.559, 10.03, 15.339], [0.004, 7.294, 15.372], [2.558, 4.55, 15.391], [1.296, 8.643, 16.702], [3.836, 5.937, 16.722], [1.27, 3.224, 16.723], [3.84, 0.516, 16.701], [1.28, 0.515, 16.701], [3.825, 8.643, 16.701], [1.284, 5.937, 16.722], [3.849, 3.224, 16.724], [2.558, 1.872, 18.051], [0.003, 9.968, 18.033], [2.559, 7.28, 18.076], [0.004, 4.612, 18.086], [3.848, 8.626, 19.398], [1.278, 5.96, 19.444], [3.831, 3.243, 19.374], [1.291, 0.48, 19.338], [3.829, 0.482, 19.338], [1.272, 8.627, 19.397], [3.843, 5.961, 19.444], [1.29, 3.245, 19.374]]}, "structure_relaxed_in_r2scan": {"lattice_angstrom": [[5.11, 0.0, 0.0], [0.0, 10.84, 0.0], [0.001, -1.828, 32.143]], "species": ["Co", "Co", "Co", "Co", "Si", "Si", "Si", "Si", "Si", "Si", "Si", "Si", "Co", "Co", "Co", "Co", "Co", "Co", "N", "N", "N", "N", "N", "N", "B", "B", "B", "B", "B", "B", "B", "N", "N", "B", "B", "B", "N", "N", "B", "N", "B", "N", "N", "N", "N", "N", "N", "B", "B", "N", "B", "B", "B", "B", "N", "N", "N", "N", "N", "N", "B", "B", "B", "B", "B", "B", "N", "N", "N", "N", "N", "N", "B", "B", "B", "B", "B", "B", "N", "N", "N", "N", "N", "N", "B", "B", "B", "B", "B", "B", "N", "N", "N", "N", "N", "N", "B", "B", "B", "B", "B", "B", "N", "N", "N", "N", "N", "N", "B", "B", "B", "B", "B", "B", "N", "N", "N", "N", "N", "N", "B", "B", "B", "B", "B", "B", "B", "N", "B", "N", "N", "B", "N", "B", "B", "B", "N", "N", "N", "B", "N", "B", "N", "B", "B", "N", "N", "B", "B", "N", "B", "B", "N", "B", "N", "N", "N", "B", "B", "B", "N", "N", "B", "B", "B", "B", "N", "B", "B", "N", "N", "N", "N", "N", "Co", "Co", "Co", "Co", "Co", "Co", "Si", "Si", "Si", "Si", "Si", "Si", "Si", "Si", "Co", "Co", "Co", "Co", "Si", "Si", "Si", "Si", "Si", "Si", "Si", "Si", "Co", "Co", "Co", "Co", "Si", "Si", "Si", "Si", "Si", "Si", "Si", "Si", "Co", "Co", "Co", "Co", "Si", "Si", "Si", "Si", "Si", "Si", "Si", "Si"], "cartesian_positions_angstrom": [[-0.0, 3.71, -11.452], [2.554, 1.079, -11.408], [2.555, 6.472, -11.401], [-0.0, 9.265, -11.309], [1.255, 5.039, -10.151], [3.854, 5.039, -10.15], [3.826, 2.442, -10.061], [1.283, 2.442, -10.061], [3.833, 7.82, -10.077], [1.276, 7.82, -10.077], [3.817, 10.693, -10.007], [1.292, 10.693, -10.007], [2.554, 6.379, -8.84], [-0.001, 6.371, -8.837], [-0.001, 9.26, -8.783], [2.554, 3.784, -8.765], [2.554, 9.174, -8.756], [-0.001, 1.244, -8.63], [2.555, 2.665, -7.055], [5.109, 2.612, -7.032], [-0.001, 9.924, -6.963], [2.555, 6.282, -6.931], [2.555, 9.911, -6.949], [-0.002, 6.262, -6.924], [1.284, 9.161, -6.903], [3.826, 9.159, -6.904], [1.277, 1.901, -6.903], [3.832, 1.901, -6.905], [1.282, 5.536, -6.865], [3.827, 5.534, -6.867], [5.11, 3.599, -5.795], [3.832, 4.476, -5.779], [1.279, 4.474, -5.778], [2.556, 3.593, -5.779], [5.111, 0.03, -5.765], [2.558, 0.018, -5.769], [3.835, 8.122, -5.764], [1.279, 8.124, -5.762], [2.556, 7.259, -5.759], [1.288, 0.895, -5.742], [0.003, 7.255, -5.76], [3.827, 0.898, -5.743], [5.112, 2.712, -4.474], [5.111, 9.948, -4.466], [2.556, 2.71, -4.468], [2.555, 9.943, -4.461], [2.551, 6.323, -4.472], [3.83, 5.423, -4.458], [1.277, 9.044, -4.464], [-0.006, 6.327, -4.471], [3.835, 1.815, -4.458], [3.833, 9.044, -4.466], [1.278, 1.815, -4.458], [1.27, 5.424, -4.459], [3.832, 4.517, -3.194], [3.832, 8.13, -3.194], [3.832, 0.903, -3.194], [1.278, 4.517, -3.194], [1.278, 8.13, -3.194], [1.278, 0.903, -3.194], [0.0, 7.227, -3.194], [0.0, 0.0, -3.194], [0.0, 3.613, -3.194], [2.555, 7.227, -3.194], [2.555, 0.0, -3.194], [2.555, 3.613, -3.194], [0.0, 6.323, -1.916], [0.0, 9.936, -1.916], [0.0, 2.71, -1.916], [2.555, 6.323, -1.916], [2.555, 9.936, -1.916], [2.555, 2.71, -1.916], [1.278, 9.033, -1.916], [1.278, 1.807, -1.916], [1.278, 5.42, -1.916], [3.832, 9.033, -1.916], [3.832, 1.807, -1.916], [3.832, 5.42, -1.916], [1.278, 8.13, -0.639], [1.278, 0.903, -0.639], [1.278, 4.517, -0.639], [3.832, 8.13, -0.639], [3.832, 0.903, -0.639], [3.832, 4.517, -0.639], [2.555, 0.0, -0.639], [2.555, 3.613, -0.639], [2.555, 7.227, -0.639], [5.11, 0.0, -0.639], [5.11, 3.613, -0.639], [5.11, 7.227, -0.639], [2.555, 9.936, 0.639], [2.555, 2.71, 0.639], [2.555, 6.323, 0.639], [0.0, 9.936, 0.639], [0.0, 2.71, 0.639], [0.0, 6.323, 0.639], [3.832, 1.807, 0.639], [3.832, 5.42, 0.639], [3.832, 9.033, 0.639], [1.278, 1.807, 0.639], [1.278, 5.42, 0.639], [1.278, 9.033, 0.639], [3.832, 0.903, 1.916], [3.832, 4.517, 1.916], [3.832, 8.13, 1.916], [1.278, 0.903, 1.916], [1.278, 4.517, 1.916], [1.278, 8.13, 1.916], [0.0, 3.613, 1.916], [0.0, 7.227, 1.916], [0.0, 0.0, 1.916], [2.555, 3.613, 1.916], [2.555, 7.227, 1.916], [2.555, 0.0, 1.916], [0.0, 2.71, 3.194], [0.0, 6.323, 3.194], [0.0, 9.936, 3.194], [2.555, 2.71, 3.194], [2.555, 6.323, 3.194], [2.555, 9.936, 3.194], [1.278, 5.42, 3.194], [1.278, 9.033, 3.194], [1.278, 1.807, 3.194], [3.832, 5.42, 3.194], [3.832, 9.033, 3.194], [3.832, 1.807, 3.194], [2.558, -0.009, 4.473], [3.833, 0.898, 4.469], [2.558, 3.611, 4.468], [3.836, 4.511, 4.464], [1.283, 4.513, 4.464], [5.115, 3.611, 4.467], [1.278, 0.892, 4.468], [-0.002, -0.008, 4.473], [-0.0, 7.214, 4.478], [2.555, 7.21, 4.483], [1.278, 8.114, 4.468], [3.831, 8.114, 4.468], [2.555, 9.92, 5.746], [3.834, 1.814, 5.739], [5.111, 2.714, 5.736], [1.278, 5.418, 5.735], [2.557, 2.72, 5.744], [1.28, 1.814, 5.736], [3.833, 5.422, 5.732], [5.112, 6.317, 5.757], [5.116, 9.935, 5.754], [1.276, 9.021, 5.733], [3.84, 9.029, 5.727], [2.554, 6.315, 5.766], [2.558, 0.018, 7.029], [0.003, 0.034, 7.035], [3.836, 4.509, 7.019], [2.552, 3.642, 7.039], [1.269, 4.51, 7.026], [1.287, 0.891, 7.034], [3.83, 0.891, 7.036], [-0.002, 3.635, 7.036], [-0.0, 7.206, 7.063], [2.557, 7.212, 7.08], [3.834, 8.087, 7.053], [1.278, 8.083, 7.06], [1.281, 5.515, 8.183], [3.84, 9.148, 8.14], [3.83, 5.512, 8.18], [1.273, 9.146, 8.144], [2.556, 9.872, 8.197], [1.271, 1.931, 8.173], [3.839, 1.933, 8.173], [5.113, 9.896, 8.204], [5.111, 2.684, 8.216], [2.554, 2.697, 8.238], [2.556, 6.225, 8.316], [5.11, 6.269, 8.332], [2.556, 4.838, 9.903], [0.0, 1.935, 10.023], [2.555, 2.018, 10.053], [0.001, 7.383, 10.04], [2.556, 9.97, 10.108], [0.001, 9.977, 10.112], [3.848, 3.448, 11.28], [1.263, 3.448, 11.28], [3.833, 0.579, 11.347], [1.278, 0.579, 11.347], [3.839, 6.039, 11.332], [1.272, 6.039, 11.332], [1.301, 8.637, 11.423], [3.81, 8.637, 11.423], [2.556, 2.021, 12.58], [0.001, 10.07, 12.671], [0.001, 4.675, 12.679], [2.556, 7.305, 12.724], [3.841, 8.718, 14.035], [1.272, 5.993, 14.06], [3.821, 3.31, 14.012], [1.287, 0.621, 13.984], [3.824, 0.621, 13.984], [1.27, 8.718, 14.035], [3.84, 5.993, 14.06], [1.29, 3.31, 14.012], [0.001, 1.958, 15.335], [2.556, 10.095, 15.332], [0.001, 7.363, 15.375], [2.556, 4.646, 15.381], [1.289, 8.724, 16.699], [3.832, 6.015, 16.728], [1.268, 3.304, 16.715], [3.835, 0.595, 16.685], [1.277, 0.595, 16.685], [3.822, 8.724, 16.699], [1.279, 6.015, 16.728], [3.843, 3.304, 16.715], [2.556, 1.941, 18.039], [0.001, 10.065, 18.033], [2.556, 7.376, 18.078], [0.0, 4.674, 18.081], [3.846, 8.727, 19.402], [1.27, 6.038, 19.43], [3.826, 3.295, 19.379], [1.285, 0.57, 19.354], [3.826, 0.571, 19.354], [1.265, 8.727, 19.402], [3.841, 6.038, 19.43], [1.286, 3.295, 19.379]]}}, {"contact_face": "(100)", "contact_strains_percent": [2.0, -3.9], "area_angstrom2": 55.4, "formula": "B96Co24N96Si40", "electron_barrier_eV": 2.17, "hole_barrier_eV": 3.61, "interface_energy_J_per_m2": 4.56, "k_mesh": [4, 4, 1], "largest_force_eV_per_angstrom": 0.143, "relaxation_settled": true, "thickest_mixed_layer_angstrom": 0.0, "contact_atoms": 64, "contact_atoms_over_3.6_angstrom_from_the_semiconductors": 44, "structure_from_the_learned_potential": {"lattice_angstrom": [[0.0, 7.227, 0.0], [-7.665, 0.0, 0.0], [-0.627, -3.634, 36.234]], "species": ["Co", "Co", "Co", "Co", "Si", "Si", "Si", "Si", "Si", "Si", "Si", "Si", "Co", "Co", "Co", "Co", "N", "N", "N", "N", "N", "N", "B", "B", "B", "B", "B", "B", "N", "N", "N", "N", "B", "N", "B", "B", "B", "B", "N", "B", "N", "N", "N", "N", "N", "N", "B", "B", "B", "B", "B", "B", "N", "B", "B", "N", "N", "B", "B", "B", "B", "N", "N", "N", "N", "N", "N", "N", "N", "N", "B", "B", "B", "B", "B", "B", "N", "N", "N", "N", "N", "N", "B", "B", "B", "B", "B", "B", "N", "N", "N", "N", "N", "N", "B", "B", "B", "B", "B", "B", "N", "N", "N", "N", "N", "N", "B", "B", "B", "B", "B", "B", "N", "N", "N", "N", "N", "N", "B", "B", "B", "B", "B", "B", "N", "N", "N", "N", "N", "N", "B", "B", "B", "B", "B", "B", "N", "N", "N", "N", "N", "N", "B", "B", "B", "B", "B", "B", "B", "B", "B", "N", "B", "N", "B", "B", "N", "N", "N", "N", "N", "B", "B", "B", "B", "N", "B", "N", "B", "N", "N", "N", "B", "B", "B", "B", "B", "B", "N", "N", "N", "N", "N", "N", "N", "B", "N", "B", "B", "B", "B", "B", "N", "N", "N", "N", "B", "B", "B", "B", "B", "B", "N", "N", "N", "N", "N", "N", "Co", "Co", "Co", "Co", "Si", "Si", "Si", "Si", "Si", "Si", "Si", "Si", "Co", "Co", "Co", "Co", "Si", "Si", "Si", "Si", "Si", "Si", "Si", "Si", "Co", "Co", "Co", "Co", "Si", "Si", "Si", "Si", "Si", "Si", "Si", "Si", "Co", "Co", "Co", "Co", "Si", "Si", "Si", "Si", "Si", "Si", "Si", "Si"], "cartesian_positions_angstrom": [[-5.723, 0.901, -14.075], [-5.723, 4.515, -14.075], [-1.935, 4.516, -14.073], [-1.934, 0.902, -14.073], [-7.657, 4.484, -12.769], [-7.657, 0.87, -12.769], [-3.827, 0.927, -12.701], [-3.827, 4.539, -12.701], [-5.731, 6.321, -12.682], [-5.73, 2.708, -12.683], [-1.928, 2.708, -12.679], [-1.927, 6.321, -12.68], [-7.662, 2.665, -11.429], [-7.663, 6.277, -11.428], [-3.835, 2.731, -11.302], [-3.834, 6.344, -11.303], [-5.079, 2.621, -9.562], [-2.582, 6.233, -9.565], [-5.081, 6.234, -9.567], [-2.58, 2.619, -9.569], [-7.659, 2.648, -9.533], [-0.001, 6.26, -9.531], [-6.377, 5.561, -9.391], [-1.284, 1.951, -9.398], [-1.288, 5.557, -9.395], [-6.373, 1.946, -9.393], [-3.829, 1.895, -9.35], [-3.832, 5.51, -9.354], [-1.281, 0.874, -8.348], [-6.375, 4.479, -8.348], [-1.276, 4.48, -8.344], [-6.384, 0.869, -8.347], [-2.558, -0.019, -8.311], [-3.83, 0.845, -8.311], [-5.099, 3.594, -8.31], [-5.104, -0.016, -8.312], [-2.554, 3.589, -8.312], [-0.001, 0.007, -8.295], [-3.827, 4.46, -8.312], [-7.658, 3.619, -8.296], [0.006, 6.322, -7.023], [-2.55, 6.31, -7.025], [-5.112, 6.313, -7.024], [-2.555, 2.695, -7.021], [-5.108, 2.697, -7.027], [-7.661, 2.709, -7.026], [-1.273, 1.811, -6.995], [-1.271, 5.426, -6.997], [-6.385, 5.419, -6.998], [-6.385, 1.806, -6.994], [-3.832, 1.786, -6.983], [-3.83, 5.407, -6.98], [-1.28, 4.509, -5.753], [-2.549, -0.009, -5.731], [-2.556, 3.606, -5.736], [-1.278, 0.902, -5.749], [-6.384, 0.896, -5.747], [-5.108, -0.005, -5.735], [-0.0, 0.0, -5.733], [-5.108, 3.605, -5.735], [0.003, 3.613, -5.738], [-6.384, 4.51, -5.749], [-3.832, 4.503, -5.736], [-3.83, 0.888, -5.736], [0.001, 6.318, -4.472], [0.002, 2.707, -4.476], [-2.558, 2.706, -4.477], [-2.55, 6.309, -4.471], [-5.113, 2.702, -4.474], [-5.11, 6.317, -4.478], [-1.27, 5.416, -4.459], [-1.278, 1.81, -4.457], [-6.388, 1.804, -4.457], [-6.387, 5.421, -4.458], [-3.833, 1.803, -4.456], [-3.832, 5.418, -4.458], [-1.278, 4.517, -3.194], [-1.278, 0.903, -3.194], [-6.387, 4.517, -3.194], [-6.387, 0.903, -3.194], [-3.832, 4.517, -3.194], [-3.832, 0.903, -3.194], [0.0, 0.0, -3.194], [0.0, 3.613, -3.194], [-5.11, 0.0, -3.194], [-5.11, 3.613, -3.194], [-2.555, 0.0, -3.194], [-2.555, 3.613, -3.194], [0.0, 6.323, -1.916], [0.0, 2.71, -1.916], [-5.11, 6.323, -1.916], [-5.11, 2.71, -1.916], [-2.555, 6.323, -1.916], [-2.555, 2.71, -1.916], [-6.387, 1.807, -1.916], [-6.387, 5.42, -1.916], [-3.832, 1.807, -1.916], [-3.832, 5.42, -1.916], [-1.278, 1.807, -1.916], [-1.278, 5.42, -1.916], [-6.387, 0.903, -0.639], [-6.387, 4.517, -0.639], [-3.832, 0.903, -0.639], [-3.832, 4.517, -0.639], [-1.278, 0.903, -0.639], [-1.278, 4.517, -0.639], [-5.11, 3.613, -0.639], [-5.11, 7.227, -0.639], [-2.555, 3.613, -0.639], [-2.555, 7.227, -0.639], [0.0, 3.613, -0.639], [0.0, 7.227, -0.639], [-5.11, 2.71, 0.639], [-5.11, 6.323, 0.639], [-2.555, 2.71, 0.639], [-2.555, 6.323, 0.639], [-7.665, 2.71, 0.639], [-7.665, 6.323, 0.639], [-3.832, 5.42, 0.639], [-3.832, 1.807, 0.639], [-1.278, 5.42, 0.639], [-1.278, 1.807, 0.639], [-6.387, 5.42, 0.639], [-6.387, 1.807, 0.639], [-3.832, 4.517, 1.916], [-3.832, 0.903, 1.916], [-1.278, 4.517, 1.916], [-1.278, 0.903, 1.916], [-6.387, 4.517, 1.916], [-6.387, 0.903, 1.916], [-2.555, 0.0, 1.916], [-2.555, 3.613, 1.916], [0.0, 0.0, 1.916], [0.0, 3.613, 1.916], [-5.11, 0.0, 1.916], [-5.11, 3.613, 1.916], [-2.555, 6.323, 3.194], [-2.555, 2.71, 3.194], [0.0, 6.323, 3.194], [0.0, 2.71, 3.194], [-5.11, 6.323, 3.194], [-5.11, 2.71, 3.194], [-1.278, 1.807, 3.194], [-1.278, 5.42, 3.194], [-6.387, 1.807, 3.194], [-6.387, 5.42, 3.194], [-3.832, 1.807, 3.194], [-3.832, 5.42, 3.194], [-2.554, -0.008, 4.458], [-2.559, 3.611, 4.462], [-5.109, 3.609, 4.464], [-6.386, 0.894, 4.47], [-5.108, -0.004, 4.46], [-1.281, 4.509, 4.474], [-7.668, 3.612, 4.462], [0.002, -0.004, 4.461], [-1.277, 0.887, 4.468], [-3.837, 4.513, 4.477], [-3.832, 0.892, 4.477], [-6.388, 4.506, 4.466], [-2.551, 2.696, 5.739], [-6.385, 5.408, 5.734], [-6.39, 1.798, 5.739], [-1.282, 1.787, 5.731], [-3.828, 1.799, 5.737], [-5.105, 6.314, 5.748], [-3.829, 5.411, 5.738], [-2.553, 6.31, 5.743], [-1.274, 5.409, 5.737], [-7.674, 2.694, 5.744], [0.001, 6.31, 5.743], [-5.11, 2.696, 5.75], [-2.553, 3.594, 6.985], [-5.11, -0.006, 6.998], [-2.557, -0.017, 6.989], [-7.664, 3.604, 6.992], [-7.664, -0.009, 6.991], [-5.105, 3.608, 6.994], [-3.838, 0.887, 7.024], [-6.387, 4.503, 7.024], [-3.831, 4.502, 7.023], [-1.274, 0.881, 7.021], [-1.274, 4.497, 7.023], [-6.388, 0.893, 7.028], [-2.556, 6.258, 8.308], [-6.389, 5.415, 8.3], [-2.551, 2.648, 8.31], [-6.383, 1.809, 8.301], [-1.282, 1.778, 8.31], [-3.824, 1.785, 8.313], [-1.285, 5.394, 8.31], [-3.829, 5.395, 8.317], [-5.11, 6.279, 8.345], [-7.672, 6.279, 8.341], [-0.005, 2.663, 8.338], [-5.101, 2.675, 8.347], [-2.554, 0.082, 9.351], [-2.549, 3.702, 9.35], [-0.008, 0.13, 9.395], [-5.095, 0.134, 9.393], [-0.003, 3.738, 9.392], [-5.095, 3.753, 9.398], [-6.386, 4.447, 9.535], [-6.386, 0.833, 9.533], [-3.801, 0.814, 9.567], [-1.303, 0.808, 9.566], [-3.8, 4.425, 9.571], [-1.294, 4.424, 9.565], [-2.551, 0.911, 11.306], [-2.548, 4.525, 11.306], [-6.373, 0.847, 11.428], [-6.373, 4.461, 11.429], [-0.64, 0.889, 12.68], [-0.64, 4.502, 12.681], [-4.441, 0.888, 12.691], [-4.44, 4.501, 12.691], [-2.539, 6.335, 12.706], [-2.539, 2.722, 12.706], [-6.365, 2.667, 12.774], [-6.365, 6.28, 12.774], [-0.644, 2.696, 14.072], [-0.644, 6.31, 14.072], [-4.432, 2.696, 14.083], [-4.432, 6.309, 14.083], [-6.371, 6.31, 15.35], [-2.534, 6.31, 15.364], [-6.371, 2.697, 15.35], [-2.534, 2.697, 15.364], [-4.448, 0.889, 15.475], [-0.627, 0.89, 15.47], [-4.448, 4.502, 15.475], [-0.627, 4.503, 15.47], [-2.536, 4.502, 16.777], [-6.375, 4.502, 16.762], [-2.536, 0.889, 16.777], [-6.375, 0.889, 16.762], [-4.455, 4.501, 18.062], [-0.618, 4.501, 18.069], [-4.455, 0.887, 18.062], [-0.618, 0.887, 18.069], [-2.535, 6.308, 18.177], [-6.373, 6.308, 18.172], [-2.535, 2.695, 18.177], [-6.373, 2.695, 18.171], [-0.622, 2.693, 19.477], [-4.458, 2.693, 19.461], [-0.622, 6.306, 19.477], [-4.457, 6.306, 19.461], [-2.543, 2.69, 20.767], [-6.364, 2.689, 20.767], [-2.543, 6.303, 20.768], [-6.364, 6.302, 20.768], [-0.621, 4.499, 20.889], [-4.454, 4.499, 20.876], [-0.621, 0.886, 20.888], [-4.454, 0.886, 20.875]]}, "structure_relaxed_in_r2scan": {"lattice_angstrom": [[0.0, 7.227, 0.0], [-7.665, 0.0, 0.0], [-0.625, -3.627, 36.111]], "species": ["Co", "Co", "Co", "Co", "Si", "Si", "Si", "Si", "Si", "Si", "Si", "Si", "Co", "Co", "Co", "Co", "N", "N", "N", "N", "N", "N", "B", "B", "B", "B", "B", "B", "N", "N", "N", "N", "B", "N", "B", "B", "B", "B", "N", "B", "N", "N", "N", "N", "N", "N", "B", "B", "B", "B", "B", "B", "N", "B", "B", "N", "N", "B", "B", "B", "B", "N", "N", "N", "N", "N", "N", "N", "N", "N", "B", "B", "B", "B", "B", "B", "N", "N", "N", "N", "N", "N", "B", "B", "B", "B", "B", "B", "N", "N", "N", "N", "N", "N", "B", "B", "B", "B", "B", "B", "N", "N", "N", "N", "N", "N", "B", "B", "B", "B", "B", "B", "N", "N", "N", "N", "N", "N", "B", "B", "B", "B", "B", "B", "N", "N", "N", "N", "N", "N", "B", "B", "B", "B", "B", "B", "N", "N", "N", "N", "N", "N", "B", "B", "B", "B", "B", "B", "B", "B", "B", "N", "B", "N", "B", "B", "N", "N", "N", "N", "N", "B", "B", "B", "B", "N", "B", "N", "B", "N", "N", "N", "B", "B", "B", "B", "B", "B", "N", "N", "N", "N", "N", "N", "N", "B", "N", "B", "B", "B", "B", "B", "N", "N", "N", "N", "B", "B", "B", "B", "B", "B", "N", "N", "N", "N", "N", "N", "Co", "Co", "Co", "Co", "Si", "Si", "Si", "Si", "Si", "Si", "Si", "Si", "Co", "Co", "Co", "Co", "Si", "Si", "Si", "Si", "Si", "Si", "Si", "Si", "Co", "Co", "Co", "Co", "Si", "Si", "Si", "Si", "Si", "Si", "Si", "Si", "Co", "Co", "Co", "Co", "Si", "Si", "Si", "Si", "Si", "Si", "Si", "Si"], "cartesian_positions_angstrom": [[-5.724, 0.937, -14.003], [-5.724, 4.55, -14.003], [-1.939, 4.549, -14.001], [-1.938, 0.936, -14.001], [-7.662, 4.526, -12.725], [-7.662, 0.913, -12.726], [-3.834, 0.985, -12.634], [-3.834, 4.598, -12.634], [-5.712, 6.358, -12.659], [-5.712, 2.744, -12.658], [-1.951, 2.742, -12.655], [-1.95, 6.355, -12.655], [-7.665, 2.692, -11.394], [-7.664, 6.306, -11.395], [-3.833, 2.786, -11.244], [-3.832, 6.4, -11.244], [-5.09, 2.658, -9.552], [-2.576, 6.272, -9.551], [-5.087, 6.273, -9.55], [-2.578, 2.658, -9.549], [-7.666, 2.684, -9.496], [0.002, 6.297, -9.497], [-6.382, 5.57, -9.424], [-1.282, 1.957, -9.424], [-1.28, 5.572, -9.424], [-6.385, 1.956, -9.423], [-3.834, 1.881, -9.409], [-3.832, 5.495, -9.409], [-1.283, 0.897, -8.327], [-6.384, 4.51, -8.328], [-1.284, 4.511, -8.328], [-6.385, 0.896, -8.326], [-2.561, 0.001, -8.331], [-3.832, 0.865, -8.305], [-5.106, 3.614, -8.333], [-5.105, 0.003, -8.331], [-2.563, 3.616, -8.332], [-0.002, 0.035, -8.317], [-3.835, 4.479, -8.305], [-7.667, 3.65, -8.316], [0.0, 6.334, -7.016], [-2.557, 6.318, -7.02], [-5.112, 6.319, -7.022], [-2.556, 2.706, -7.022], [-5.111, 2.707, -7.021], [-7.666, 2.72, -7.018], [-1.279, 1.817, -7.016], [-1.279, 5.432, -7.017], [-6.388, 5.429, -7.015], [-6.387, 1.818, -7.016], [-3.834, 1.803, -7.012], [-3.835, 5.416, -7.013], [-1.278, 4.518, -5.752], [-2.554, -0.004, -5.748], [-2.555, 3.61, -5.75], [-1.28, 0.906, -5.749], [-6.39, 0.903, -5.751], [-5.112, -0.002, -5.751], [-0.004, 0.002, -5.745], [-5.111, 3.61, -5.748], [-0.0, 3.615, -5.746], [-6.387, 4.517, -5.749], [-3.833, 4.512, -5.746], [-3.832, 0.898, -5.746], [-0.001, 6.325, -4.469], [-0.0, 2.712, -4.469], [-2.556, 2.71, -4.47], [-2.555, 6.322, -4.468], [-5.111, 2.708, -4.468], [-5.111, 6.324, -4.471], [-1.277, 5.419, -4.47], [-1.277, 1.808, -4.468], [-6.389, 1.806, -4.47], [-6.388, 5.421, -4.469], [-3.832, 1.805, -4.47], [-3.834, 5.419, -4.47], [-1.278, 4.517, -3.194], [-1.278, 0.903, -3.194], [-6.387, 4.517, -3.194], [-6.387, 0.903, -3.194], [-3.832, 4.517, -3.194], [-3.832, 0.903, -3.194], [0.0, 0.0, -3.194], [0.0, 3.613, -3.194], [-5.11, 0.0, -3.194], [-5.11, 3.613, -3.194], [-2.555, 0.0, -3.194], [-2.555, 3.613, -3.194], [0.0, 6.323, -1.916], [0.0, 2.71, -1.916], [-5.11, 6.323, -1.916], [-5.11, 2.71, -1.916], [-2.555, 6.323, -1.916], [-2.555, 2.71, -1.916], [-6.387, 1.807, -1.916], [-6.387, 5.42, -1.916], [-3.832, 1.807, -1.916], [-3.832, 5.42, -1.916], [-1.278, 1.807, -1.916], [-1.278, 5.42, -1.916], [-6.387, 0.903, -0.639], [-6.387, 4.517, -0.639], [-3.832, 0.903, -0.639], [-3.832, 4.517, -0.639], [-1.278, 0.903, -0.639], [-1.278, 4.517, -0.639], [-5.11, 3.613, -0.639], [-5.11, 7.227, -0.639], [-2.555, 3.613, -0.639], [-2.555, 7.227, -0.639], [0.0, 3.613, -0.639], [0.0, 7.227, -0.639], [-5.11, 2.71, 0.639], [-5.11, 6.323, 0.639], [-2.555, 2.71, 0.639], [-2.555, 6.323, 0.639], [-7.665, 2.71, 0.639], [-7.665, 6.323, 0.639], [-3.832, 5.42, 0.639], [-3.832, 1.807, 0.639], [-1.278, 5.42, 0.639], [-1.278, 1.807, 0.639], [-6.387, 5.42, 0.639], [-6.387, 1.807, 0.639], [-3.832, 4.517, 1.916], [-3.832, 0.903, 1.916], [-1.278, 4.517, 1.916], [-1.278, 0.903, 1.916], [-6.387, 4.517, 1.916], [-6.387, 0.903, 1.916], [-2.555, 0.0, 1.916], [-2.555, 3.613, 1.916], [0.0, 0.0, 1.916], [0.0, 3.613, 1.916], [-5.11, 0.0, 1.916], [-5.11, 3.613, 1.916], [-2.555, 6.323, 3.194], [-2.555, 2.71, 3.194], [0.0, 6.323, 3.194], [0.0, 2.71, 3.194], [-5.11, 6.323, 3.194], [-5.11, 2.71, 3.194], [-1.278, 1.807, 3.194], [-1.278, 5.42, 3.194], [-6.387, 1.807, 3.194], [-6.387, 5.42, 3.194], [-3.832, 1.807, 3.194], [-3.832, 5.42, 3.194], [-2.557, -0.001, 4.47], [-2.555, 3.614, 4.467], [-5.107, 3.613, 4.469], [-6.388, 0.906, 4.47], [-5.11, 0.002, 4.468], [-1.275, 4.516, 4.47], [-7.663, 3.613, 4.469], [0.001, -0.0, 4.47], [-1.278, 0.902, 4.469], [-3.832, 4.518, 4.471], [-3.834, 0.905, 4.47], [-6.385, 4.516, 4.468], [-2.551, 2.711, 5.746], [-6.386, 5.42, 5.744], [-6.386, 1.809, 5.747], [-1.275, 1.805, 5.748], [-3.83, 1.809, 5.747], [-5.112, 6.326, 5.75], [-3.835, 5.421, 5.749], [-2.555, 6.321, 5.749], [-1.278, 5.418, 5.749], [-7.664, 2.711, 5.75], [0.0, 6.322, 5.75], [-5.109, 2.712, 5.751], [-2.556, 3.613, 7.012], [-5.108, 0.013, 7.015], [-2.553, 0.002, 7.012], [-7.666, 3.624, 7.016], [-7.664, 0.009, 7.015], [-5.107, 3.626, 7.016], [-3.833, 0.903, 7.018], [-6.387, 4.526, 7.016], [-3.833, 4.518, 7.022], [-1.272, 0.901, 7.021], [-1.277, 4.513, 7.02], [-6.387, 0.914, 7.018], [-2.552, 6.288, 8.303], [-6.385, 5.456, 8.314], [-2.555, 2.674, 8.304], [-6.389, 1.844, 8.317], [-1.284, 1.811, 8.331], [-3.825, 1.808, 8.332], [-1.281, 5.424, 8.33], [-3.825, 5.426, 8.333], [-5.105, 6.32, 8.328], [-7.667, 6.318, 8.328], [-0.006, 2.706, 8.329], [-5.105, 2.702, 8.326], [-2.554, 0.076, 9.408], [-2.558, 3.689, 9.408], [-0.005, 0.153, 9.421], [-5.106, 0.151, 9.427], [-0.006, 3.769, 9.421], [-5.107, 3.762, 9.424], [-6.388, 4.49, 9.495], [-6.389, 0.877, 9.496], [-3.81, 0.853, 9.551], [-1.299, 0.854, 9.55], [-3.813, 4.467, 9.55], [-1.302, 4.467, 9.549], [-2.55, 0.972, 11.246], [-2.551, 4.587, 11.245], [-6.374, 0.88, 11.395], [-6.374, 4.493, 11.394], [-0.664, 0.929, 12.656], [-0.664, 4.542, 12.655], [-4.426, 0.925, 12.66], [-4.426, 4.539, 12.659], [-2.542, 6.397, 12.636], [-2.542, 2.785, 12.635], [-6.374, 2.713, 12.726], [-6.374, 6.326, 12.726], [-0.65, 2.734, 14.0], [-0.649, 6.347, 14.001], [-4.435, 2.732, 14.005], [-4.435, 6.346, 14.005], [-6.377, 6.343, 15.292], [-2.54, 6.342, 15.291], [-6.377, 2.73, 15.292], [-2.54, 2.728, 15.29], [-4.468, 0.926, 15.406], [-0.615, 0.925, 15.403], [-4.468, 4.539, 15.406], [-0.615, 4.538, 15.404], [-2.544, 4.532, 16.692], [-6.372, 4.537, 16.708], [-2.544, 0.919, 16.692], [-6.372, 0.924, 16.708], [-4.457, 4.532, 18.014], [-0.627, 4.535, 18.009], [-4.457, 0.919, 18.014], [-0.627, 0.922, 18.008], [-2.542, 6.339, 18.098], [-6.372, 6.343, 18.104], [-2.542, 2.726, 18.098], [-6.372, 2.729, 18.104], [-0.628, 2.729, 19.405], [-4.454, 2.724, 19.42], [-0.628, 6.343, 19.405], [-4.454, 6.338, 19.42], [-2.531, 2.729, 20.708], [-6.384, 2.728, 20.707], [-2.531, 6.342, 20.708], [-6.384, 6.341, 20.707], [-0.622, 4.534, 20.82], [-4.457, 4.533, 20.822], [-0.622, 0.921, 20.821], [-4.457, 0.92, 20.822]]}}, {"contact_face": "(311)", "contact_strains_percent": [2.5, -3.9], "area_angstrom2": 46.2, "formula": "B70Co17N70Si31", "electron_barrier_eV": 3.12, "hole_barrier_eV": 2.66, "interface_energy_J_per_m2": 4.13, "k_mesh": [4, 4, 1], "largest_force_eV_per_angstrom": 0.318, "relaxation_settled": true, "thickest_mixed_layer_angstrom": 0.0, "contact_atoms": 48, "contact_atoms_over_3.6_angstrom_from_the_semiconductors": 30, "structure_from_the_learned_potential": {"lattice_angstrom": [[-5.11, 3.613, 0.0], [-2.555, -7.227, 0.0], [0.166, 3.89, 31.408]], "species": ["Si", "Si", "Si", "Si", "Co", "Co", "Si", "Si", "Si", "Si", "Co", "Co", "Si", "B", "N", "N", "N", "N", "B", "N", "B", "B", "B", "N", "N", "B", "B", "N", "B", "N", "B", "B", "N", "B", "N", "N", "B", "N", "B", "N", "N", "B", "B", "B", "N", "B", "B", "N", "N", "B", "B", "N", "N", "N", "N", "N", "N", "N", "B", "B", "B", "B", "B", "N", "N", "N", "N", "N", "B", "B", "B", "B", "B", "N", "N", "N", "N", "N", "B", "B", "B", "B", "B", "N", "N", "N", "N", "N", "B", "B", "B", "B", "B", "N", "N", "N", "N", "N", "B", "B", "B", "B", "B", "N", "N", "N", "N", "N", "B", "B", "B", "B", "B", "B", "B", "N", "N", "B", "B", "B", "N", "N", "N", "N", "N", "B", "N", "N", "B", "B", "N", "B", "B", "B", "B", "B", "N", "N", "N", "B", "B", "N", "N", "B", "N", "N", "N", "N", "B", "B", "B", "N", "B", "Si", "Si", "Co", "Co", "Si", "Si", "Co", "Si", "Si", "Co", "Co", "Si", "Si", "Si", "Si", "Co", "Co", "Si", "Si", "Si", "Si", "Co", "Co", "Si", "Si", "Si", "Si", "Co", "Co", "Si", "Si", "Si", "Si", "Co", "Co"], "cartesian_positions_angstrom": [[-0.648, -0.57, -12.925], [-2.013, -4.185, -12.952], [-4.766, 0.757, -12.093], [-6.196, -2.746, -11.977], [-3.357, -5.732, -11.873], [-1.86, -2.255, -11.803], [-3.899, -1.477, -11.276], [-5.3, -4.911, -10.92], [-1.765, -0.144, -10.651], [-2.977, -3.889, -10.483], [-3.855, 0.479, -9.995], [-5.075, -2.827, -9.946], [-0.729, -2.094, -9.93], [-2.591, -3.576, -8.387], [-6.376, -2.792, -8.298], [-1.258, -2.74, -8.307], [-3.887, -2.758, -8.259], [-3.824, -6.33, -8.234], [-2.53, 0.13, -8.175], [-3.816, 0.861, -8.152], [-5.069, 0.093, -8.142], [-2.577, -7.048, -8.111], [-5.12, -3.514, -8.05], [-2.548, -4.519, -7.083], [-2.548, -0.939, -7.06], [-3.836, -1.806, -7.05], [-6.397, -1.795, -7.052], [-5.118, -0.93, -7.046], [-3.816, -5.412, -7.026], [-5.118, 2.701, -7.04], [-1.281, -1.807, -7.036], [-3.832, 1.837, -6.993], [-5.11, -4.543, -6.996], [-2.556, -3.616, -5.768], [-1.279, -2.711, -5.758], [-3.831, -2.711, -5.748], [-2.552, -0.009, -5.738], [-6.395, -2.71, -5.743], [-5.113, -0.002, -5.728], [-3.832, 0.897, -5.733], [-3.832, -6.326, -5.724], [-2.561, -7.221, -5.714], [-5.106, -3.608, -5.707], [-3.828, -1.812, -4.469], [-2.555, -4.518, -4.486], [-1.278, -1.815, -4.467], [-6.39, -1.803, -4.466], [-5.109, -0.911, -4.473], [-2.552, -0.914, -4.476], [-3.828, -5.421, -4.458], [-3.831, 1.797, -4.455], [-5.109, 2.694, -4.469], [-5.112, -4.526, -4.464], [-3.832, -2.71, -3.194], [-3.832, 0.903, -3.194], [-1.278, -2.71, -3.194], [-3.832, -6.323, -3.194], [-6.387, -2.71, -3.194], [-2.555, 0.0, -3.194], [-5.11, -3.613, -3.194], [0.0, 0.0, -3.194], [-2.555, -3.613, -3.194], [-5.11, 0.0, -3.194], [-2.555, -0.903, -1.916], [-5.11, -4.517, -1.916], [-5.11, 2.71, -1.916], [-2.555, -4.517, -1.916], [-5.11, -0.903, -1.916], [-3.832, -5.42, -1.916], [-3.832, -1.807, -1.916], [-6.387, -1.807, -1.916], [-1.278, -1.807, -1.916], [-3.832, 1.807, -1.916], [-3.832, -6.323, -0.639], [-3.832, -2.71, -0.639], [-6.387, -2.71, -0.639], [-1.278, -2.71, -0.639], [-3.832, 0.903, -0.639], [-2.555, -3.613, -0.639], [-2.555, 0.0, -0.639], [-5.11, 0.0, -0.639], [-2.555, -7.227, -0.639], [-5.11, -3.613, -0.639], [-2.555, -4.517, 0.639], [-2.555, -0.903, 0.639], [-5.11, -0.903, 0.639], [-5.11, 2.71, 0.639], [-5.11, -4.517, 0.639], [-1.278, -1.807, 0.639], [-3.832, -5.42, 0.639], [-3.832, 1.807, 0.639], [-6.387, -1.807, 0.639], [-3.832, -1.807, 0.639], [-1.278, -2.71, 1.916], [-3.832, -6.323, 1.916], [-3.832, 0.903, 1.916], [-6.387, -2.71, 1.916], [-3.832, -2.71, 1.916], [-2.555, -7.227, 1.916], [-2.555, -3.613, 1.916], [-5.11, -3.613, 1.916], [-5.11, 0.0, 1.916], [-2.555, 0.0, 1.916], [-5.11, 2.71, 3.194], [-2.555, -4.517, 3.194], [-5.11, -4.517, 3.194], [-5.11, -0.903, 3.194], [-2.555, -0.903, 3.194], [-6.387, -1.807, 3.194], [-1.278, -1.807, 3.194], [-3.832, -1.807, 3.194], [-3.832, 1.807, 3.194], [-3.832, -5.42, 3.194], [-2.556, -3.614, 4.456], [-5.112, -3.615, 4.464], [-1.273, -2.725, 4.466], [-6.386, -2.716, 4.476], [-2.549, -7.229, 4.465], [-5.103, -0.011, 4.47], [-2.552, 0.006, 4.462], [-3.834, 0.895, 4.473], [-3.834, -2.72, 4.469], [-3.827, -6.333, 4.469], [-2.558, -4.529, 5.724], [-5.114, -4.513, 5.736], [-3.842, -5.415, 5.729], [-5.105, -0.914, 5.745], [-5.114, 2.708, 5.742], [-1.278, -1.814, 5.721], [-6.383, -1.809, 5.74], [-2.552, -0.9, 5.744], [-3.826, -1.81, 5.735], [-3.831, 1.811, 5.738], [-2.555, -3.645, 6.985], [-2.57, -7.208, 7.004], [-5.104, -3.616, 7.017], [-1.283, -2.763, 7.012], [-3.85, -6.324, 7.03], [-3.81, -2.73, 7.018], [-2.568, 0.015, 7.011], [-5.087, -0.016, 7.03], [-6.379, -2.723, 7.039], [-3.844, 0.91, 7.037], [-1.291, -1.834, 8.168], [-5.196, 2.712, 8.253], [-2.533, -4.552, 8.27], [-5.129, -4.499, 8.272], [-5.052, -0.905, 8.281], [-6.304, -1.764, 8.282], [-3.869, -5.37, 8.294], [-3.847, -1.794, 8.284], [-2.521, -0.916, 8.301], [-3.861, 1.881, 8.314], [-1.293, -0.151, 9.517], [-2.858, -3.557, 9.734], [-5.021, -3.253, 9.85], [-3.937, 0.365, 9.893], [-5.935, 1.048, 10.465], [-6.945, -2.577, 10.605], [-4.026, -5.541, 10.726], [-3.718, 2.287, 11.081], [-4.906, -1.287, 11.217], [-0.7, -0.577, 11.585], [-1.958, -4.224, 11.636], [-2.889, -0.044, 11.958], [-4.109, -3.518, 12.043], [-1.76, -2.241, 12.86], [-2.99, -5.866, 12.935], [-5.174, -5.262, 13.064], [-3.915, -1.641, 13.229], [-6.004, -0.938, 13.699], [-4.717, 2.668, 13.663], [-5.035, -3.293, 14.391], [-3.737, 0.361, 14.332], [-5.831, 1.033, 14.877], [-7.116, -2.58, 14.914], [-4.196, -5.583, 15.202], [-2.876, -1.964, 15.225], [-0.637, -0.601, 16.06], [-1.834, -4.213, 16.125], [-4.011, -3.636, 16.398], [-2.8, 0.05, 16.354], [-4.897, 0.731, 16.987], [-6.133, -2.908, 16.965], [-3.889, -1.615, 17.458], [-5.219, -5.22, 17.593], [-4.793, 2.709, 18.105], [-5.895, -0.932, 18.267]]}, "structure_relaxed_in_r2scan": {"lattice_angstrom": [[-5.11, 3.613, 0.0], [-2.555, -7.227, 0.0], [0.108, 3.898, 31.49]], "species": ["Si", "Si", "Si", "Si", "Co", "Co", "Si", "Si", "Si", "Si", "Co", "Co", "Si", "B", "N", "N", "N", "N", "B", "N", "B", "B", "B", "N", "N", "B", "B", "N", "B", "N", "B", "B", "N", "B", "N", "N", "B", "N", "B", "N", "N", "B", "B", "B", "N", "B", "B", "N", "N", "B", "B", "N", "N", "N", "N", "N", "N", "N", "B", "B", "B", "B", "B", "N", "N", "N", "N", "N", "B", "B", "B", "B", "B", "N", "N", "N", "N", "N", "B", "B", "B", "B", "B", "N", "N", "N", "N", "N", "B", "B", "B", "B", "B", "N", "N", "N", "N", "N", "B", "B", "B", "B", "B", "N", "N", "N", "N", "N", "B", "B", "B", "B", "B", "B", "B", "N", "N", "B", "B", "B", "N", "N", "N", "N", "N", "B", "N", "N", "B", "B", "N", "B", "B", "B", "B", "B", "N", "N", "N", "B", "B", "N", "N", "B", "N", "N", "N", "N", "B", "B", "B", "N", "B", "Si", "Si", "Co", "Co", "Si", "Si", "Co", "Si", "Si", "Co", "Co", "Si", "Si", "Si", "Si", "Co", "Co", "Si", "Si", "Si", "Si", "Co", "Co", "Si", "Si", "Si", "Si", "Co", "Co", "Si", "Si", "Si", "Si", "Co", "Co"], "cartesian_positions_angstrom": [[-0.629, -0.542, -12.975], [-1.92, -4.192, -13.018], [-4.75, 0.8, -12.146], [-6.186, -2.734, -11.972], [-3.331, -5.685, -11.91], [-1.914, -2.231, -11.891], [-3.916, -1.395, -11.198], [-5.287, -4.853, -10.922], [-1.75, -0.107, -10.666], [-2.978, -3.846, -10.509], [-3.873, 0.535, -10.06], [-5.079, -2.768, -9.94], [-0.769, -2.097, -9.978], [-2.595, -3.566, -8.376], [-6.379, -2.777, -8.29], [-1.26, -2.727, -8.316], [-3.892, -2.759, -8.254], [-3.813, -6.338, -8.238], [-2.53, 0.138, -8.187], [-3.813, 0.866, -8.171], [-5.063, 0.088, -8.174], [-2.569, -7.053, -8.108], [-5.126, -3.526, -8.061], [-2.546, -4.509, -7.075], [-2.558, -0.93, -7.062], [-3.841, -1.802, -7.061], [-6.392, -1.786, -7.068], [-5.115, -0.92, -7.05], [-3.813, -5.409, -7.044], [-5.115, 2.704, -7.038], [-1.286, -1.796, -7.049], [-3.836, 1.831, -7.02], [-5.111, -4.549, -7.002], [-2.554, -3.606, -5.771], [-1.276, -2.704, -5.761], [-3.834, -2.704, -5.747], [-2.553, 0.004, -5.746], [-6.389, -2.7, -5.744], [-5.112, 0.005, -5.739], [-3.835, 0.905, -5.737], [-3.829, -6.32, -5.729], [-2.557, -7.211, -5.726], [-5.109, -3.603, -5.722], [-3.827, -1.811, -4.473], [-2.559, -4.515, -4.48], [-1.278, -1.81, -4.475], [-6.394, -1.804, -4.472], [-5.11, -0.91, -4.473], [-2.552, -0.907, -4.477], [-3.835, -5.421, -4.468], [-3.83, 1.803, -4.463], [-5.108, 2.706, -4.47], [-5.112, -4.514, -4.463], [-3.832, -2.71, -3.194], [-3.832, 0.903, -3.194], [-1.278, -2.71, -3.194], [-3.832, -6.323, -3.194], [-6.387, -2.71, -3.194], [-2.555, 0.0, -3.194], [-5.11, -3.613, -3.194], [0.0, 0.0, -3.194], [-2.555, -3.613, -3.194], [-5.11, 0.0, -3.194], [-2.555, -0.903, -1.916], [-5.11, -4.517, -1.916], [-5.11, 2.71, -1.916], [-2.555, -4.517, -1.916], [-5.11, -0.903, -1.916], [-3.832, -5.42, -1.916], [-3.832, -1.807, -1.916], [-6.387, -1.807, -1.916], [-1.278, -1.807, -1.916], [-3.832, 1.807, -1.916], [-3.832, -6.323, -0.639], [-3.832, -2.71, -0.639], [-6.387, -2.71, -0.639], [-1.278, -2.71, -0.639], [-3.832, 0.903, -0.639], [-2.555, -3.613, -0.639], [-2.555, 0.0, -0.639], [-5.11, 0.0, -0.639], [-2.555, -7.227, -0.639], [-5.11, -3.613, -0.639], [-2.555, -4.517, 0.639], [-2.555, -0.903, 0.639], [-5.11, -0.903, 0.639], [-5.11, 2.71, 0.639], [-5.11, -4.517, 0.639], [-1.278, -1.807, 0.639], [-3.832, -5.42, 0.639], [-3.832, 1.807, 0.639], [-6.387, -1.807, 0.639], [-3.832, -1.807, 0.639], [-1.278, -2.71, 1.916], [-3.832, -6.323, 1.916], [-3.832, 0.903, 1.916], [-6.387, -2.71, 1.916], [-3.832, -2.71, 1.916], [-2.555, -7.227, 1.916], [-2.555, -3.613, 1.916], [-5.11, -3.613, 1.916], [-5.11, 0.0, 1.916], [-2.555, 0.0, 1.916], [-5.11, 2.71, 3.194], [-2.555, -4.517, 3.194], [-5.11, -4.517, 3.194], [-5.11, -0.903, 3.194], [-2.555, -0.903, 3.194], [-6.387, -1.807, 3.194], [-1.278, -1.807, 3.194], [-3.832, -1.807, 3.194], [-3.832, 1.807, 3.194], [-3.832, -5.42, 3.194], [-2.55, -3.614, 4.464], [-5.113, -3.606, 4.464], [-1.273, -2.708, 4.47], [-6.392, -2.706, 4.475], [-2.558, -7.223, 4.467], [-5.104, -0.002, 4.473], [-2.557, 0.003, 4.47], [-3.832, 0.909, 4.477], [-3.826, -2.713, 4.465], [-3.836, -6.32, 4.475], [-2.559, -4.526, 5.731], [-5.117, -4.501, 5.738], [-3.849, -5.404, 5.743], [-5.092, -0.908, 5.74], [-5.111, 2.722, 5.746], [-1.272, -1.802, 5.739], [-6.378, -1.797, 5.748], [-2.551, -0.893, 5.753], [-3.82, -1.81, 5.744], [-3.832, 1.816, 5.764], [-2.553, -3.626, 6.987], [-2.561, -7.211, 7.029], [-5.112, -3.602, 7.032], [-1.277, -2.75, 7.01], [-3.838, -6.311, 7.037], [-3.813, -2.716, 7.023], [-2.564, 0.024, 7.032], [-5.084, -0.01, 7.043], [-6.385, -2.705, 7.044], [-3.838, 0.914, 7.049], [-1.282, -1.852, 8.207], [-5.193, 2.718, 8.273], [-2.542, -4.538, 8.258], [-5.126, -4.49, 8.279], [-5.059, -0.912, 8.278], [-6.317, -1.753, 8.287], [-3.874, -5.351, 8.298], [-3.842, -1.8, 8.311], [-2.52, -0.927, 8.297], [-3.857, 1.876, 8.365], [-1.317, -0.176, 9.532], [-2.845, -3.543, 9.731], [-5.007, -3.265, 9.859], [-3.885, 0.381, 9.95], [-5.914, 1.066, 10.467], [-6.93, -2.545, 10.579], [-4.022, -5.524, 10.676], [-3.714, 2.309, 11.066], [-4.88, -1.27, 11.215], [-0.687, -0.544, 11.606], [-1.951, -4.203, 11.652], [-2.884, -0.024, 12.0], [-4.09, -3.494, 12.062], [-1.76, -2.216, 12.87], [-2.982, -5.859, 12.933], [-5.169, -5.23, 13.064], [-3.929, -1.604, 13.259], [-6.042, -0.925, 13.726], [-4.742, 2.683, 13.678], [-5.025, -3.267, 14.387], [-3.732, 0.397, 14.36], [-5.85, 1.042, 14.897], [-7.123, -2.585, 14.951], [-4.191, -5.541, 15.205], [-2.902, -1.939, 15.249], [-0.598, -0.606, 16.107], [-1.842, -4.206, 16.149], [-4.022, -3.584, 16.411], [-2.76, 0.062, 16.384], [-4.905, 0.745, 16.993], [-6.146, -2.866, 17.013], [-3.915, -1.584, 17.508], [-5.169, -5.196, 17.531], [-4.716, 2.69, 18.199], [-5.925, -0.877, 18.305]]}}], "notes_on_the_results": {"notes": ["the relaxation of cell 1 stopped before it had settled, so those values aren't a fully relaxed interface's", "the search could add or remove atoms at the chemical potentials given, as if from a reservoir, and the interface energy includes what that gained; had the two crystals been their only source, with pure elements left over, the same cells would give 4.73 J/m², or less if those elements reacted in turn"]}, "run_times": ["structure search with the learned potential PET-MAD, 5 runs (156 to 256 atoms): 1,095 to 1,951 s each on 16 vCPUs (AMD EPYC).", "r²SCAN relaxation in our DFT code, 3 runs (188 to 256 atoms): 241 to 953 s each on 16 vCPUs (AMD EPYC).", "r²SCAN single point in our DFT code (224 atoms): 1,980 s on 16 vCPUs (Intel Xeon).", "r²SCAN single point in our DFT code, 2 runs (188 to 256 atoms): 90 to 215 s each on 16 vCPUs (AMD EPYC, Intel Xeon)."]}